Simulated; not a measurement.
{"formula": "Au2SnAs", "space_group": "R-3m", "property": "electric field gradients and quadrupole couplings", "method": {"name": "r²SCAN", "program": "dft", "known_error": "These runs use's own PAW data, which differ from the ground state's."}, "notes": ["The gradients are for atoms at rest. Vzz is the tensor's principal value of largest size. A coupling is the size of eQVzz/h, for the isotope's tabulated quadrupole moment Q (Stone, IAEA, INDC(NDS)-0833, 2021).", "Spin–orbit coupling is left out, which can move the gradients at and beside Au and Sn. In our tests it moved some heavy elements' by next to nothing, and Bi's in Bi₂Se₃ by over half."], "caution": "Some of these results are doubtful; see the notes after them.", "structure": {"cell": {"a": 3.924, "c": 19.065}, "sites": [["Au", "6c", 0, 0, 0.2432], ["Sn", "3a", 0, 0, 0], ["As", "3b", 0, 0, 0.5]], "relaxed_in": "r²SCAN", "starting_structure": "a calculated one from the Alexandria database"}, "values": {"sites": {"Au": {"Vzz_1e21_V_per_m2": 0.73, "asymmetry": 0.0, "Vzz_axis": "along c", "isotope": "197Au", "quadrupole_coupling_size_MHz": 9.61, "highest_NQR_line_MHz": 4.81}, "Sn": {"Vzz_1e21_V_per_m2": -0.34, "asymmetry": 0.0}, "As": {"Vzz_1e21_V_per_m2": -0.01}}}, "ground_state": {"method": "r²SCAN", "program": "dft", "energy_above_hull_meV_per_atom": 112, "magnetic_order": "none"}, "notes_on_the_results": {"notes": ["At Au, a coarser mesh of k-points changes the gradient by 24%.", "By Löwdin's projections in the DFT code, Au's d orbitals hold 9.58 electrons, and dxy + dx²−y² − (dxz + dyz)/2 − dz² is 0.00, with z along the axis of Vzz. These counts move charge from anions to cations, so they compare only between sites with like neighbours, and to about 0.03 electron. A positive imbalance makes Vzz more positive, but uneven p orbitals, which aren't counted, often outweigh it.", "The gradient at Au is less sure than the known error says. Those of linear gold(I) were 11 to 38% too small, and those of square-planar gold(III) up to 1.9 mm/s off, most of all where the measured one is near zero.", "At Sn and As, a coarser mesh of k-points may change the gradient by up to a quarter, or by 0.04 × 10²¹ V/m² where it is small.", "At As the asymmetry comes out as 0.00, and 75As's coupling and highest NQR line as 0.045 and 0.022 MHz. Only Vzz is given as a value, and it shows only that the gradient is near zero, since in a metal so small a one may be mostly the k-mesh's noise."]}, "run_times": {"this_property": ["r²SCAN single point with electric field gradients (4 atoms, 13,500 k-points): 55 s on 4 vCPUs (Intel Xeon).", "r²SCAN single point with electric field gradients on a coarser k-mesh as a check (4 atoms, 5,324 k-points): 63 s on 4 vCPUs (Intel Xeon).", "r²SCAN single point (4 atoms, 2,916 k-points): 39 s on 4 vCPUs (Intel Xeon).", "Together these used 10 vCPU-minutes."]}}